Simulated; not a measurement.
{"formula": "PbTiO3", "space_group": "P4mm", "property": "point defect", "of": {"defect": "Co on Ti's site"}, "method": {"name": "HSE06 supercell at one k-point, with the atoms relaxed from where r²SCAN left them after a search in PBEsol, and corrected for its size, with r²SCAN's changes of energy in a larger supercell of 125 atoms", "program": "VASP 6.6.1, with our DFT code for the band gap and the permittivities, and pydefect 0.10.1 for the correction", "known_error": "Twelve levels of V to Ni in five semiconductors, none an oxide or halide, lay 0.2 eV too near the valence band on average and up to 0.75; those tests had no larger supercell and no relaxation in the hybrid."}, "notes": ["Charges from +3 to −3 were calculated, in a supercell of 60 atoms whose images lie 9.7 Å apart. There, at one mean-value k-point, away from Γ, VASP relaxed 38 defect structures with PBEsol, and then, with r²SCAN, the best at each charge that the defect held. A relaxation stops, often at its first step in the second functional, once it is predicted to gain under 4 meV more in the first or 8 meV in the second, and that gain is counted. One that runs out of steps may have up to 50 meV left. The size correction (after Kumagai and Oba) uses a static permittivity of 17 to 52 by axis.", "The remaining notes are on the crystal's structure and ground state.", "The gap in r²SCAN is typically 20 to 30% too narrow, by our tests."], "caution": "Some of these results are doubtful; see the notes after them.", "values": {"stable_charges": null, "transition_levels": null}, "structure": {"cell": {"a": 3.842, "c": 4.486}, "sites": [["Pb", "1a", 0, 0, 0], ["Ti", "1b", 0.5, 0.5, 0.4515], ["O", "1b", 0.5, 0.5, 0.8397], ["O", "2c", 0.5, 0, 0.3486]], "relaxed_in": "r²SCAN", "starting_structure": "a measured one from the Crystallography Open Database"}, "ground_state": {"method": "r²SCAN", "program": "our DFT code", "energy_above_hull_meV_per_atom": 0, "magnetic_order": "none"}, "notes_on_the_results": {"notes": ["VASP then relaxed the perfect cell and six of the defect's structures in HSE06, on the same lattice. The perfect cell's atoms moved by up to 0.03 Å, which gained 0.11 eV, and the defect's structures were given the same moves beforehand. The valence-band top is the perfect cell's highest level, moved by r²SCAN's step from its k-point to the true top. The gap of 3.12 eV is HSE06's by our DFT code on r²SCAN's structure, plus the 0.06 eV by which relaxing widened it at the cell's k-point. These values leave out spin–orbit coupling, which narrows the ground state's gap by 0.02 eV.", "With r²SCAN, VASP also relaxed the states that are stable or nearly so in a larger supercell, of 125 atoms whose images lie 12.4 Å apart, and corrected them likewise. That changed their energies by −0.04 eV at +1, −0.01 eV at 0, −0.01 eV at −1 and +0.04 eV at −2. HSE06 wasn't run in that cell, and its energies at those charges are given the same changes.", "Its levels in HSE06 aren't settled, since not every run finished soundly.", "Counting from the valence-band top, the study from r²SCAN's energies, in HSE06's gap of 3.06 eV on r²SCAN's structure, has (+1/0) at 0.01 eV; (0/−1) at 0.35 eV; (−1/−2) at 1.64 eV.", "These further numbers aren't settled. By HSE06's own states, at +3, +2, 0, −1 and −2, (−1/−2) lies 1.30 eV above the valence-band top.", "The remaining notes are on the crystal's structure and ground state.", "Its cell's c ends 8% longer than in the measured structure from which it began, which is beyond the usual error."]}, "run_times": {"this_property": ["Our DFT code, r²SCAN single point, 2 runs (5 atoms): 3 s (150 k-points) and 5 s (588 k-points) on 4 vCPUs (AMD EPYC).", "Our DFT code, HSE06 single point with band energies (5 atoms, 180 k-points, bands at 2 k-points): 19 s on 16 vCPUs (AMD EPYC).", "Our DFT code, r²SCAN single point with band energies (5 atoms, 256 k-points, bands at 4 k-points): 7 s on 4 vCPUs (Intel Xeon).", "Our DFT code, r²SCAN DFPT Γ-point phonons, permittivity and Born charges with their ground state (5 atoms, 150 k-points, further k-points of its own for the field's response): 19 s on 4 vCPUs (Intel Xeon 6975P-C).", "pydefect, finite-size charge corrections, 48 runs: 2 to 3 s each on 4 vCPUs, summing to 1.7 min.", "Its runs, timed or not, include those on the perfect crystal, and the semilocal search for the defect's structures."]}}